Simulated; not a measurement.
{"material": "amorphous Zr₀.₇Tb₀.₃O₁.₁₃N₀.₄₈ on GaN", "family": "amorphous insulators on GaN and silicon carbide", "design": {"channel": "GaN", "host": "Zr", "guest": "Tb", "share": 0.3, "nitrogen": 0.3}, "what": "one cell of amorphous Zr₀.₇Tb₀.₃O₁.₁₃N₀.₄₈", "formula": "Tb12Zr28N20O44", "method": "Quenched from the melt with the learned potential PET-MAD, which also gave the vibrations, and relaxed with its cell in r²SCAN (our DFT code). The gap with vibrations is from one snapshot, so its difference from the gap at rest is noisy. A gap is at Γ. It passes over one filled level for every 20 anions, and up to as many empty ones that are spread over fewer than ten atoms. The optical permittivity is from r²SCAN in VASP.", "check_against_measurements": {"summary": "Barriers for holes were compared with 18 photoemission values from three groups, mostly of simple oxides on GaN. A change of insulator within one group's values was 0.63 eV off, against 1.03 eV for predicting no change, but among the metal oxides alone it was hardly better than predicting no change. Barriers for electrons failed the same check (1.6 eV off, no better than no change), and oxynitrides, the interface's own dipole and the other properties are unchecked.", "properties": {"barrier for holes": {"bar": "missed, with an error in a change of 0.63 eV, where 0.5 was allowed and predicting no change gives 1.03", "least_change_taken_as_resolved": "0.65 eV"}}, "failed": {"barrier for electrons": "an error in a change of 1.63 eV, against a bar of 0.50 and 1.60 for predicting no change"}}, "known_limit": "Against 12 measured cases on GaN and SiC, ten of this method's conduction edges were within about 0.8 eV, as often high as low. MgO's was about 3 eV too low, and that of an oxide of Al and Ti 1.5 eV too high. So a change in the barrier for electrons between insulators was no better than predicting none. Where our DFT code holds a lanthanide's 4f shell in the core, it uses pslibrary's PAW files with an added f projector. That projector was set by agreement with VASP, so a repeat in VASP isn't wholly independent.", "caveats": ["The learned potential treated Tb as Y. DFT has Tb with its 4f shell in the core, so the edges leave out any 4f levels.", "By our own rule, a cell is partly crystallised if its cations' strongest Bragg peak is over half a perfect crystal's. Glassy ones have 0.15 to 0.4 of it, and some lie between.", "The hybrid's gaps of these glasses can miss those of real films by about 2 eV either way. Silica's is 9.9 eV against a measured 8.9 (Afanas'ev and Stesmans, 2000), and MgO's barriers on GaN are 2.3 eV for holes and 0.1 for electrons, against a measured 1.2 and 2.8 (Supardan and colleagues, 2019)."], "quench_ps": 13.8, "partly_crystallised": false, "density_g_cm3": 6.257, "optical_permittivity_zz": 5.334, "gap_ev": {"r2scan": 3.098, "hse06": 3.908, "dielectric_dependent_pbe0": 4.159, "dielectric_dependent_pbe0_with_vibrations": 4.042}, "cations": {"Tb": {"anions_around": 7.083, "median_bond_angstrom": 2.355}, "Zr": {"anions_around": 6.036, "median_bond_angstrom": 2.149}}, "largest_force_left_ev_angstrom": 0.051, "structure_from_learned_potential": {"lattice_angstrom": [[11.358, 0.0, 0.0], [0.0, 11.358, 0.0], [0.0, 0.0, 11.358]], "sites_fractional": [["N", 0.674, 0.52, 0.9632], ["Tb", 0.3587, 0.4486, 0.7199], ["Zr", 0.3766, 0.2447, 0.4877], ["O", 0.8625, 0.7117, 0.0127], ["Tb", 0.059, 0.7311, 0.4142], ["O", 0.4082, 0.5557, 0.889], ["O", 0.6995, 0.3059, 0.0804], ["Tb", 0.025, 0.585, 0.0955], ["O", 0.2772, 0.7721, 0.8174], ["O", 0.3602, 0.6397, 0.3404], ["Zr", 0.2147, 0.9441, 0.8017], ["O", 0.0583, 0.8378, 0.7643], ["N", 0.0828, 0.6657, 0.9119], ["O", 0.1629, 0.5013, 0.7357], ["Zr", 0.2548, 0.6512, 0.9698], ["Zr", 0.3565, 0.3739, 0.9871], ["O", 0.1382, 0.5595, 0.4805], ["O", 0.6214, 0.664, 0.1564], ["Zr", 0.9324, 0.0935, 0.9137], ["O", 0.784, 0.909, 0.2087], ["O", 0.0592, 0.3262, 0.413], ["Zr", 0.7993, 0.7334, 0.1826], ["N", 0.3209, 0.2669, 0.1321], ["Zr", 0.1667, 0.2974, 0.2599], ["N", 0.6472, 0.0404, 0.399], ["O", 0.5821, 0.4714, 0.3082], ["O", 0.0661, 0.0689, 0.7825], ["O", 0.496, 0.2947, 0.8554], ["O", 0.7361, 0.7458, 0.367], ["O", 0.2537, 0.3167, 0.5956], ["Zr", 0.8035, 0.6731, 0.5568], ["Zr", 0.5432, 0.6501, 0.9806], ["Zr", 0.6944, 0.8756, 0.7847], ["O", 0.66, 0.2619, 0.6238], ["O", 0.3211, 0.0978, 0.4034], ["N", 0.2098, 0.4718, 0.9996], ["O", 0.338, 0.9622, 0.1487], ["Zr", 0.3024, 0.7977, 0.2323], ["N", 0.8383, 0.5362, 0.1954], ["Zr", 0.0192, 0.455, 0.5819], ["Zr", 0.4699, 0.9263, 0.016], ["O", 0.4603, 0.842, 0.319], ["N", 0.0778, 0.0876, 0.5263], ["N", 0.8113, 0.2244, 0.8717], ["O", 0.9719, 0.7534, 0.2296], ["Zr", 0.3103, 0.5313, 0.4637], ["Tb", 0.2203, 0.1016, 0.051], ["O", 0.4807, 0.4541, 0.095], ["Zr", 0.8316, 0.2766, 0.6883], ["Zr", 0.4412, 0.3571, 0.2448], ["Tb", 0.6457, 0.3991, 0.4907], ["O", 0.6541, 0.5903, 0.5156], ["Zr", 0.9114, 0.4314, 0.3348], ["Zr", 0.9837, 0.822, 0.9251], ["N", 0.5878, 0.8129, 0.9209], ["Zr", 0.9306, 0.187, 0.444], ["O", 0.2667, 0.2898, 0.8388], ["O", 0.9162, 0.5848, 0.4424], ["Zr", 0.4306, 0.1265, 0.7746], ["Zr", 0.6782, 0.4764, 0.1457], ["N", 0.8365, 0.2755, 0.2901], ["N", 0.0175, 0.3174, 0.7076], ["N", 0.8603, 0.3717, 0.5207], ["N", 0.8518, 0.9391, 0.8417], ["Zr", 0.2102, 0.9693, 0.4852], ["Tb", 0.9537, 0.9553, 0.6441], ["O", 0.0452, 0.4097, 0.1962], ["O", 0.9084, 0.8206, 0.5057], ["Tb", 0.4702, 0.032, 0.2952], ["O", 0.8867, 0.1033, 0.0893], ["O", 0.4764, 0.1525, 0.5971], ["Zr", 0.6501, 0.0837, 0.5796], ["Tb", 0.0117, 0.9609, 0.2029], ["Zr", 0.1446, 0.1854, 0.6643], ["Tb", 0.7347, 0.1114, 0.2058], ["Tb", 0.5578, 0.6714, 0.3499], ["Zr", 0.161, 0.6877, 0.706], ["N", 0.2834, 0.0558, 0.6775], ["N", 0.0789, 0.9534, 0.002], ["N", 0.355, 0.0213, 0.9081], ["O", 0.5134, 0.2398, 0.3529], ["Tb", 0.9081, 0.3021, 0.084], ["O", 0.1145, 0.1363, 0.2165], ["N", 0.1609, 0.82, 0.5715], ["Zr", 0.6684, 0.3429, 0.8973], ["N", 0.8369, 0.116, 0.5871], ["N", 0.3041, 0.3761, 0.355], ["O", 0.9496, 0.5979, 0.6688], ["O", 0.1957, 0.6791, 0.1408], ["Tb", 0.8378, 0.5767, 0.8488], ["O", 0.0625, 0.2309, 0.9734], ["O", 0.3247, 0.61, 0.6236], ["O", 0.5668, 0.0353, 0.1203], ["O", 0.7492, 0.4291, 0.7599], ["Zr", 0.1001, 0.3886, 0.8741], ["O", 0.7133, 0.9029, 0.5953], ["O", 0.4519, 0.4192, 0.5431], ["Zr", 0.7757, 0.9179, 0.4037], ["O", 0.9505, 0.4513, 0.9582], ["O", 0.7567, 0.7128, 0.7315], ["O", 0.3993, 0.7522, 0.0578], ["O", 0.8994, 0.0374, 0.3454], ["O", 0.5824, 0.029, 0.7583], ["N", 0.1704, 0.8791, 0.3237]]}, "structure_after_r2scan": {"lattice_angstrom": [[11.288, 0.211, -0.279], [0.211, 11.134, -0.167], [-0.279, -0.167, 11.512]], "sites_fractional": [["N", 0.6739, 0.5138, 0.9637], ["Tb", 0.3798, 0.4481, 0.7308], ["Zr", 0.4071, 0.252, 0.4956], ["O", 0.8711, 0.707, 0.0102], ["Tb", 0.068, 0.7415, 0.4188], ["O", 0.4061, 0.5498, 0.902], ["O", 0.711, 0.2978, 0.0749], ["Tb", 0.0329, 0.5801, 0.1033], ["O", 0.2747, 0.7585, 0.8272], ["O", 0.3618, 0.6502, 0.3474], ["Zr", 0.2166, 0.9264, 0.779], ["O", 0.0557, 0.8261, 0.7573], ["N", 0.0817, 0.639, 0.8974], ["O", 0.1745, 0.4776, 0.728], ["Zr", 0.2548, 0.6487, 0.9721], ["Zr", 0.3577, 0.3623, 0.9983], ["O", 0.1437, 0.5794, 0.5161], ["O", 0.6258, 0.6638, 0.1536], ["Zr", 0.9297, 0.088, 0.9143], ["O", 0.7947, 0.9111, 0.1996], ["O", 0.0593, 0.334, 0.4334], ["Zr", 0.8032, 0.7296, 0.1756], ["N", 0.3206, 0.2704, 0.1496], ["Zr", 0.1797, 0.2775, 0.2941], ["N", 0.6547, 0.0391, 0.3768], ["O", 0.5904, 0.4793, 0.3079], ["O", 0.0768, 0.0658, 0.7821], ["O", 0.4909, 0.2933, 0.8581], ["O", 0.7469, 0.7482, 0.3552], ["O", 0.3212, 0.2706, 0.6484], ["Zr", 0.8008, 0.6919, 0.559], ["Zr", 0.5449, 0.6531, 0.9814], ["Zr", 0.6858, 0.8748, 0.7821], ["O", 0.5875, 0.2425, 0.5828], ["O", 0.28, 0.1511, 0.3885], ["N", 0.2126, 0.4685, 0.0104], ["O", 0.3258, 0.9705, 0.1442], ["Zr", 0.302, 0.8086, 0.2327], ["N", 0.8416, 0.5332, 0.1913], ["Zr", 0.0116, 0.458, 0.586], ["Zr", 0.4646, 0.9286, 0.022], ["O", 0.4628, 0.8543, 0.308], ["N", 0.0805, 0.0982, 0.5372], ["N", 0.7996, 0.2095, 0.8536], ["O", 0.9777, 0.7463, 0.2361], ["Zr", 0.3192, 0.553, 0.4793], ["Tb", 0.2104, 0.1125, 0.0338], ["O", 0.4848, 0.4486, 0.1013], ["Zr", 0.8297, 0.2741, 0.6883], ["Zr", 0.4308, 0.3822, 0.2565], ["Tb", 0.6479, 0.4057, 0.4856], ["O", 0.6559, 0.606, 0.5093], ["Zr", 0.915, 0.441, 0.3355], ["Zr", 0.9834, 0.8106, 0.9132], ["N", 0.5884, 0.817, 0.9221], ["Zr", 0.9252, 0.1937, 0.4487], ["O", 0.2537, 0.2662, 0.8679], ["O", 0.9206, 0.5882, 0.4501], ["Zr", 0.4205, 0.1225, 0.7781], ["Zr", 0.6794, 0.4674, 0.1469], ["N", 0.8349, 0.2841, 0.2941], ["N", 0.0091, 0.3177, 0.7129], ["N", 0.8501, 0.3742, 0.5273], ["N", 0.8502, 0.9335, 0.8314], ["Zr", 0.228, 0.9848, 0.4982], ["Tb", 0.9565, 0.9646, 0.6426], ["O", 0.0554, 0.4115, 0.2173], ["O", 0.9198, 0.8292, 0.5039], ["Tb", 0.4566, 0.0523, 0.2945], ["O", 0.8814, 0.1003, 0.0815], ["O", 0.4512, 0.0645, 0.5011], ["Zr", 0.6305, 0.0634, 0.5552], ["Tb", 0.0144, 0.9627, 0.1953], ["Zr", 0.152, 0.1907, 0.6801], ["Tb", 0.7302, 0.1175, 0.1987], ["Tb", 0.565, 0.6842, 0.3434], ["Zr", 0.1594, 0.6723, 0.7029], ["N", 0.2898, 0.0467, 0.6746], ["N", 0.0692, 0.9447, 0.9974], ["N", 0.3557, 0.0197, 0.9028], ["O", 0.5163, 0.2553, 0.3472], ["Tb", 0.9282, 0.2968, 0.0994], ["O", 0.0985, 0.1488, 0.1943], ["N", 0.1798, 0.838, 0.59], ["Zr", 0.6664, 0.332, 0.8979], ["N", 0.8235, 0.1182, 0.5771], ["N", 0.3062, 0.3923, 0.3803], ["O", 0.9458, 0.6032, 0.6743], ["O", 0.1944, 0.6931, 0.1334], ["Tb", 0.8265, 0.568, 0.8496], ["O", 0.0509, 0.228, 0.9647], ["O", 0.3331, 0.6179, 0.6466], ["O", 0.5559, 0.0466, 0.1223], ["O", 0.7245, 0.417, 0.7508], ["Zr", 0.0984, 0.4008, 0.8797], ["O", 0.7142, 0.8841, 0.5808], ["O", 0.4568, 0.4385, 0.5517], ["Zr", 0.7904, 0.922, 0.3874], ["O", 0.9474, 0.4459, 0.9657], ["O", 0.7436, 0.7076, 0.7314], ["O", 0.4035, 0.7532, 0.0596], ["O", 0.9101, 0.045, 0.3401], ["O", 0.5714, 0.0256, 0.7344], ["N", 0.1779, 0.8888, 0.3345]]}, "run_times": ["r²SCAN and HSE06 on the channel's crystal in our DFT code (4 atoms): 11 s on 16 vCPUs (Intel Xeon).", "melt, quench and vibrations of the glass with PET-MAD, 6 runs (104 atoms): 950 to 2,452 s each on 4 vCPUs (AMD EPYC, Intel Xeon).", "r²SCAN relaxation of the glass in our DFT code, 6 runs (104 atoms): 318 to 1,176 s each on 16 vCPUs (Intel Xeon).", "levels of the glass in our DFT code, once with HSE06 and twice with dielectric-dependent PBE0, 6 runs (104 atoms): 382 to 788 s each on 16 vCPUs (Intel Xeon).", "melt and quench of the insulator on the channel with PET-MAD, 10 runs (280 atoms): 781 to 2,419 s each on 16 vCPUs (AMD EPYC, Intel Xeon).", "r²SCAN relaxation of the stack in our DFT code, 10 runs (370 atoms): 454 to 1,360 s each on 16 vCPUs (Intel Xeon)."]}